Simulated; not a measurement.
{"formula": "Ba5Bi3O11", "space_group": "Amm2", "property": "magnetic moments under pressure", "method": {"name": "r²SCAN, from cells of slightly less and more volume with the shape and atoms relaxed, at 0 K", "program": "dft", "known_error": "In our tests of r²SCAN on three strongly magnetic metals, the net moment's fall with pressure was within 12% of the measured one in two of them, but three times too small in YFe₂, and in 29 crystals whose d ln m/d ln V was 1 or more, another meta-GGA found no magnetic order in half, and typically differed by a factor of two in the rest."}, "notes": ["The values leave out spin–orbit coupling.", "The remaining notes are on the crystal's structure and ground state.", "Without a U, r²SCAN can turn an insulating oxide or halide with moments into a metal.", "r²SCAN can give a metal moments that are too large, or that the real one lacks, and can choose the wrong order."], "caution": "Some of these results are doubtful; see the notes after them.", "values": {"log_moment_slope_with_log_volume": null, "hydrostatic_bulk_modulus_GPa": 72.7}, "structure": {"cell": {"a": 9.127, "b": 8.747, "c": 8.791}, "sites": [["Ba", "2a", 0, 0, 0], ["Ba", "8f", 0.2741, 0.2474, 0.2298], ["Bi", "2a", 0, 0, 0.5106], ["Bi", "2b", 0.5, 0, -0.0188], ["Bi", "2b", 0.5, 0, 0.4888], ["O", "2a", 0, 0, 0.2743], ["O", "2b", 0.5, 0, 0.2231], ["O", "2b", 0.5, 0, 0.7415], ["O", "4c", 0.25, 0, 0.5144], ["O", "4c", 0.2698, 0, -0.0279], ["O", "4d", 0, 0.2136, 0.6344], ["O", "4e", 0.5, 0.2415, -0.0107]], "relaxed_in": "r²SCAN", "starting_structure": "a calculated one from the Materials Project"}, "ground_state": {"method": "r²SCAN", "program": "dft", "energy_above_hull_meV_per_atom": 75, "magnetic_order": "antiferromagnetic"}, "notes_on_the_results": {"notes": ["With 2% less and more volume (steps of 0.02 in ln V), and the shape and atoms relaxed, in the same magnetic order, the pressure changes by +1.55 and −1.36 GPa, which is a bulk modulus of 72.7 GPa. Each 1% of volume changes a by 0.17%, b by 0.37% and c by 0.47%.", "The moments are too weak for a slope, at 0.044 μB per atom. From the squeezed cell to the stretched one, the integral of the spin density's size is 0.042, 0.044 and 0.047 μB per atom.", "Its elastic constants didn't settle whether the structure is mechanically stable, and these results are for it with its symmetry kept.", "The remaining notes are on the crystal's structure and ground state.", "By the formula's charges, its Bi has a partly filled s shell, so in the real crystal those ions may split into two valences, and have no moments. In our tests the lowest forms of BaBiO₃, SrBiO₃ and BiO₂ had two Bi sites and no moments."]}, "run_times": {"this_property": ["r²SCAN relaxation in a fixed cell, 8 runs (38 atoms, 128 k-points, spin-polarised): from 2.1 min (8 steps) to 6.3 min (6 steps) on 16 vCPUs, summing to 29 min."]}}